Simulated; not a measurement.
{"material": "ZrO2 with Ba on 6.25% of the cation sites and compensating vacancies on 3.12% of the O sites, as a (001) film at +2% biaxial strain", "series": ["ZrO2 with n Ba on cation sites and n anion vacancies, in a cell of 32 formula units, as a (001) film at +2% strain: the number n changes", "Fluorite oxides with 2 Ba on cation sites and 2 anion vacancies, in a cell of 32 formula units, as a (001) film at +2% strain: the host changes", "ZrO2 with 2 X on cation sites and 2 anion vacancies, in a cell of 32 formula units, as a (001) film at +2% strain: the element X changes", "ZrO2 with 2 Ba on cation sites and 2 anion vacancies, in a cell of 32 formula units, as a (001) film: the strain changes"], "method": "Plane-wave PAW DFT in our DFT code, with static nuclei, in a neutral periodic cell of 32 formula units, Zr30Ba2O62. Structures were searched with the learned potential PET-MAD, which also proposed the steps, and relaxed on r²SCAN+rVV10's forces at the k-point (¼, ¼, ¼). Values in r²SCAN, PBEsol and LDA are each relaxed again in that functional, on its own lattice, and HSE06's are single points on the r²SCAN+rVV10 structures. Energies, gaps and charges are taken on four k-points that include Γ, after a search for lower electronic states, which also tries spin in the main method, and in the others if the gap is narrow. A gap is between the last filled and the first empty level there, a defect's included. The smooth cutoff is centred at 570 eV, or 510 eV in HSE06. The film is a bulk cell with no surfaces, whose plane is held at this strain from the same composition's stress-free polar phase (positive is tensile). It can stretch and shear out of that plane. The polar phase's long axis is a, its polar and spacer layers alternate along b, and its polar axis is c. Space groups are those of the pure oxides. Each phase was tested for a plateau by relaxing its atoms further, towards 0.001 eV/Å, and then its cell if they moved, and any fall of over 0.5 meV per formula unit was kept. The cations are in one fixed quasi-random arrangement. Coordinations are Hoppe's effective ones, with their weighted bond lengths. PET-MAD tried each compensating vacancy or guest anion on each site in turn, separately in each stress-free phase. With several such vacancies that reaches only a few of their arrangements, so a phase's lowest one may lie several to tens of meV per formula unit under the one that is given. The search for the tetragonal phase leans against forms in which Hf and Zr lose their eighth bond, and of two searches for a sevenfold phase, one that keeps it whole is preferred to one that half collapses. Each rival phase is clamped to the same plane, in the lowest of the orientations that fit it best. The polar phase has the film's named orientation, and is listed again in its own lowest one, which is the fair match for its rivals. Lattices are in the first one's axes. The orientations that are tried follow the pure phase's shape and symmetry, so with dopants or vacancies an untried one can lie lower. The other methods keep the main one's orientations, which needn't be their lowest, as the functionals differ in how far they favour a denser one. A phase that wasn't found may last in an orientation that fits less well. Two cells' levels are lined up by the mean electrostatic potential at their O atoms. There is no vibrational, surface or interface energy.", "known_errors": ["The checks against measurements give mean differences, for r²SCAN+rVV10 unless another method is named. Our marks were set beforehand. A value's is in brackets, and changes between compositions or stresses have to be within 50% of their size, with 80% going the right way.", "The polar phase's lattice constants, against measured ones of HfO2 with Ce, Y or Zr and of ZrO2: 0.6% off on 16 values (mark 1%). This met our marks.", "The HSE06 gap, against a film of Hf0.5Zr0.5O2: 6% too high on 1 value (mark 10%). This met our marks.", "The tetragonal phase's energy over the monoclinic's at 0 K, against the heats of that change in hot HfO2 and ZrO2: 28% too high on 2 values (mark 30%); the change is 98% off. This missed our marks.", "Whether the dopants with which one lab found a high remanent polarisation (Y, La, Sr, Ba, Nd, Sm and Er) favour polar over monoclinic HfO2, at 6.25%, more than those with a low one (Al, Ga, In, Mg, Co and Ni): 42 of 42 pairs go the right way. This met our marks. The order within either group wasn't tested.", "Which way HfO2's phases move with more Y, Sr, Ba, Mg or Ce, against experiment: 5 of 6 go the right way. This met our marks. The wrong one is Mg's.", "Other dopants weren't checked, nor the effects of vacancies or strain.", "VASP's r²SCAN+rVV10 differs by 6% on 23 energies (of 36 meV per formula unit on average).", "In undoped crystals, on 33 energies (of 47 meV per formula unit on average), the differences from the RPA are 6% for r²SCAN+rVV10, 33% for r²SCAN, 13% for PBEsol, 35% for LDA and 50% for HSE06.", "A doped cell's stress-free phases are searched twice, the second time harder. So a lower form may remain.", "Another quasi-random arrangement of the dopants changed 84 energies between phases by 24% on average, and 28 meV per formula unit at most."], "energy_over_the_polar_phase_meV_per_formula_unit": {"monoclinic (P2₁/c)": {"r²SCAN+rVV10": -19.9, "r²SCAN": -35.8, "PBEsol": -38.4, "LDA": -27.3, "HSE06": -49.9, "methods_agree_on_the_sign": "yes"}, "antipolar orthorhombic (Pbca)": {"r²SCAN+rVV10": -36.3, "r²SCAN": -30.3, "PBEsol": -32.8, "LDA": -37.6, "HSE06": -25.6, "methods_agree_on_the_sign": "yes"}, "best-oriented polar": {"r²SCAN+rVV10": -18.1, "r²SCAN": -16.9, "PBEsol": -17.1, "LDA": -18.4, "HSE06": -15.3, "methods_agree_on_the_sign": "yes"}}, "lowest_of_these": {"r²SCAN+rVV10": "antipolar", "r²SCAN": "monoclinic", "PBEsol": "monoclinic", "LDA": "antipolar", "HSE06": "monoclinic"}, "changes": {"from": "ZrO2 with Ba on 6.25% of the cation sites and compensating vacancies on 3.12% of the O sites, as a (001) film at 0% biaxial strain", "the monoclinic (P2₁/c) phase's energy over that of the polar phase in the film's named orientation, in meV per formula unit": {"r²SCAN+rVV10": -10.9, "r²SCAN": -16.1, "PBEsol": -15.9, "LDA": -15.4, "HSE06": -22.4, "methods_agree_on_the_sign": "yes"}, "the antipolar orthorhombic (Pbca) phase's energy over that of the polar phase in the film's named orientation, in meV per formula unit": {"r²SCAN+rVV10": -15.1, "r²SCAN": -11.5, "PBEsol": -14.3, "LDA": -18.3, "HSE06": -8.2, "methods_agree_on_the_sign": "yes"}, "the best-oriented polar phase's energy over that of the polar phase in the film's named orientation, in meV per formula unit": {"r²SCAN+rVV10": -18.1, "r²SCAN": -16.9, "PBEsol": -17.1, "LDA": -18.4, "HSE06": -15.3, "methods_agree_on_the_sign": "yes"}, "the polar phase's gap, in eV": {"r²SCAN+rVV10": -0.1, "r²SCAN": -0.1, "PBEsol": -0.08, "LDA": -0.1, "HSE06": -0.1, "methods_agree_on_the_sign": "yes"}, "the polar phase's last filled and first empty levels, in eV": {"HSE06": [-0.01, -0.12]}}, "phases": {"polar orthorhombic (Pca2₁)": {"search": "PET-MAD relaxed 17 starts, of which 17 kept this phase, and r²SCAN+rVV10 refined 1.", "r²SCAN+rVV10": {"a_b_c_A": [5.422, 5.157, 5.088], "volume_per_cation_site_A3": 35.56, "by_element": {"Ba": {"coordination": 6.9, "bond_A": 2.633, "bader_charge_e": 1.55}, "Zr": {"coordination": 6.3, "bond_A": 2.146, "bader_charge_e": 2.68}, "O": {"coordination": 3.1, "bond_A": 2.148, "bader_charge_e": -1.35}}, "mean_anion_shifts_from_fluorite_A": {"tetragonal_along_a": 0.382, "polar_along_c": 0.26, "antipolar_along_c": 0.264}, "mean_stress_in_the_plane_GPa": 6.7, "rms_shift_from_the_pure_phase_A": 0.19}, "r²SCAN": {"a_b_c_A": [5.438, 5.173, 5.109], "angles_deg": [89.9, 90.0, 90.0]}, "PBEsol": {"a_b_c_A": [5.405, 5.15, 5.074]}, "LDA": {"a_b_c_A": [5.359, 5.112, 5.022], "angles_deg": [90.1, 90.1, 90.0]}, "gap_eV": {"r²SCAN+rVV10": 4.05, "r²SCAN": 4.08, "PBEsol": 3.56, "LDA": 3.52, "HSE06": 5.11}, "lowest_sites_found": [{"what": "anion vacancy", "bonded_sites": ["Ba", "Zr", "Zr"], "nearest_dopant_A": 2.1, "nearest_vacancy_A": 7.1}, {"what": "anion vacancy", "bonded_sites": ["Ba", "Zr", "Zr"], "nearest_dopant_A": 2.1, "nearest_vacancy_A": 7.1}]}, "monoclinic (P2₁/c)": {"search": "PET-MAD relaxed 22 starts, of which 22 kept this phase, and r²SCAN+rVV10 refined 4.", "r²SCAN+rVV10": {"a_b_c_A": [5.422, 5.157, 5.17], "angles_deg": [90.1, 99.1, 90.0], "volume_per_cation_site_A3": 35.68, "by_element": {"Ba": {"coordination": 5.7, "bond_A": 2.55, "bader_charge_e": 1.54}, "Zr": {"coordination": 6.4, "bond_A": 2.132, "bader_charge_e": 2.67}, "O": {"coordination": 3.2, "bond_A": 2.136, "bader_charge_e": -1.34}}, "mean_stress_in_the_plane_GPa": -1.6}, "r²SCAN": {"a_b_c_A": [5.438, 5.173, 5.188], "angles_deg": [90.1, 99.2, 90.0]}, "PBEsol": {"a_b_c_A": [5.405, 5.15, 5.167], "angles_deg": [90.1, 99.5, 90.0]}, "LDA": {"a_b_c_A": [5.359, 5.112, 5.123], "angles_deg": [90.1, 99.4, 90.0]}, "gap_eV": {"r²SCAN+rVV10": 4.14, "r²SCAN": 4.17, "PBEsol": 3.63, "LDA": 3.61, "HSE06": 5.22}, "last_filled_and_first_empty_levels'_shifts_from_the_polar_phase_eV": {"HSE06": [0.06, 0.17]}, "lowest_sites_found": [{"what": "anion vacancy", "bonded_sites": ["Ba", "Zr", "Zr"], "nearest_dopant_A": 2.1, "nearest_vacancy_A": 7.6}, {"what": "anion vacancy", "bonded_sites": ["Ba", "Zr", "Zr"], "nearest_dopant_A": 2.1, "nearest_vacancy_A": 7.6}]}, "antipolar orthorhombic (Pbca)": {"search": "PET-MAD relaxed 18 starts, of which 18 kept this phase, and r²SCAN+rVV10 refined 1.", "r²SCAN+rVV10": {"a_b_c_A": [5.422, 5.157, 4.976], "volume_per_cation_site_A3": 34.78, "by_element": {"Ba": {"coordination": 7.1, "bond_A": 2.656, "bader_charge_e": 1.55}, "Zr": {"coordination": 6.5, "bond_A": 2.149, "bader_charge_e": 2.67}, "O": {"coordination": 3.2, "bond_A": 2.148, "bader_charge_e": -1.34}}, "mean_stress_in_the_plane_GPa": 4.2}, "r²SCAN": {"a_b_c_A": [5.438, 5.173, 4.998]}, "PBEsol": {"a_b_c_A": [5.405, 5.15, 4.969]}, "LDA": {"a_b_c_A": [5.359, 5.112, 4.921]}, "gap_eV": {"r²SCAN+rVV10": 4.2, "r²SCAN": 4.21, "PBEsol": 3.68, "LDA": 3.66, "HSE06": 5.3}, "last_filled_and_first_empty_levels'_shifts_from_the_polar_phase_eV": {"HSE06": [-0.15, 0.04]}, "lowest_sites_found": [{"what": "anion vacancy", "bonded_sites": ["Ba", "Zr", "Zr"], "nearest_dopant_A": 2.0, "nearest_vacancy_A": 6.6}, {"what": "anion vacancy", "bonded_sites": ["Ba", "Zr", "Zr"], "nearest_dopant_A": 2.0, "nearest_vacancy_A": 6.6}]}, "tetragonal (P4₂/nmc)": {"search": "PET-MAD relaxed 3 starts, of which 0 kept this phase, and r²SCAN+rVV10 refined 1.", "not_found": "In r²SCAN+rVV10 it distorted past our own limits for counting it as that phase. It ended 0.45 Å rms from the pure tetragonal phase, with 9 atoms over 0.7 Å from its sites, and 23% of the way to the antipolar phase. That end lies at +24.5 meV per formula unit from the polar phase."}, "best-oriented polar": {"search": "PET-MAD relaxed 18 starts, of which 18 kept this phase, and r²SCAN+rVV10 refined 2.", "r²SCAN+rVV10": {"a_b_c_A": [5.422, 5.157, 5.014], "angles_deg": [90.2, 90.0, 90.0], "volume_per_cation_site_A3": 35.05, "by_element": {"Ba": {"coordination": 6.7, "bond_A": 2.626, "bader_charge_e": 1.54}, "Zr": {"coordination": 6.4, "bond_A": 2.143, "bader_charge_e": 2.68}, "O": {"coordination": 3.2, "bond_A": 2.144, "bader_charge_e": -1.34}}, "mean_stress_in_the_plane_GPa": 3.6}, "r²SCAN": {"a_b_c_A": [5.438, 5.173, 5.035]}, "PBEsol": {"a_b_c_A": [5.405, 5.15, 5.005], "angles_deg": [90.1, 90.0, 90.0]}, "LDA": {"a_b_c_A": [5.359, 5.112, 4.959], "angles_deg": [90.2, 90.0, 90.0]}, "gap_eV": {"r²SCAN+rVV10": 4.16, "r²SCAN": 4.18, "PBEsol": 3.65, "LDA": 3.63, "HSE06": 5.22}, "last_filled_and_first_empty_levels'_shifts_from_the_polar_phase_eV": {"HSE06": [-0.03, 0.08]}}, "non-polar orthorhombic (Pbcn)": {"not_found": "It wasn't found without stress, so it wasn't tried as a film."}}, "r²SCAN+rVV10_structure_of_the_polar_phase": {"cell_A": [[10.844, 0.0, 0.0], [0.0, 10.314, 0.0], [0.002, -0.007, 10.175]], "fractional_positions": {"Ba": "0.9899 0.9731 0.9872; 0.2570 0.4770 0.2358", "Zr": "0.0178 0.0107 0.5001; 0.9803 0.2437 0.2476; 0.9783 0.2519 0.7542; 0.0101 0.5190 0.0019; 0.0208 0.5038 0.4969; 0.9924 0.7409 0.2575; 0.9922 0.7303 0.7277; 0.2302 0.0160 0.2551; 0.2377 0.0034 0.7446; 0.2517 0.2337 0.9775; 0.2650 0.2390 0.5082; 0.2342 0.5098 0.7532; 0.2709 0.7503 0.0052; 0.2707 0.7440 0.4969; 0.5079 0.0172 0.0063; 0.5191 0.0084 0.5049; 0.4991 0.2364 0.2632; 0.4848 0.2474 0.7523; 0.5087 0.5098 0.9956; 0.5147 0.5139 0.4988; 0.4902 0.7492 0.2540; 0.4856 0.7451 0.7503; 0.7416 0.0111 0.2464; 0.7355 0.0114 0.7481; 0.7570 0.2493 0.0020; 0.7682 0.2442 0.5008; 0.7403 0.5128 0.2603; 0.7335 0.5116 0.7514; 0.7469 0.7371 0.0132; 0.7675 0.7487 0.5030", "O": "0.1488 0.1645 0.1335; 0.1099 0.1472 0.3767; 0.1408 0.1355 0.6220; 0.1169 0.1581 0.8641; 0.0402 0.4097 0.1694; 0.1725 0.3971 0.4543; 0.0642 0.4153 0.6877; 0.1837 0.4178 0.9421; 0.1231 0.6716 0.1125; 0.1139 0.6441 0.3793; 0.1408 0.6428 0.6217; 0.1065 0.6447 0.8662; 0.0727 0.9148 0.2181; 0.1912 0.9164 0.4437; 0.0660 0.9077 0.6888; 0.2026 0.9051 0.9168; 0.3891 0.1410 0.1216; 0.3664 0.1157 0.3733; 0.3942 0.1124 0.6248; 0.3615 0.1065 0.8708; 0.4233 0.3519 0.4204; 0.3147 0.3406 0.6856; 0.4219 0.3483 0.9243; 0.4030 0.6365 0.1145; 0.3798 0.6241 0.3807; 0.3873 0.6074 0.6278; 0.3595 0.6154 0.8743; 0.3280 0.8652 0.1712; 0.4353 0.8549 0.4235; 0.3259 0.8439 0.6720; 0.4481 0.8510 0.9212; 0.6346 0.1421 0.1284; 0.6197 0.1384 0.3795; 0.6404 0.1466 0.6276; 0.6028 0.1395 0.8791; 0.5264 0.4052 0.1711; 0.6717 0.4024 0.4212; 0.5670 0.4120 0.6779; 0.6741 0.4125 0.9244; 0.6367 0.6310 0.1323; 0.6188 0.6462 0.3791; 0.6399 0.6435 0.6283; 0.6100 0.6454 0.8785; 0.5807 0.9040 0.1670; 0.6865 0.9071 0.4224; 0.5746 0.9068 0.6738; 0.7129 0.9108 0.9258; 0.8739 0.1254 0.1289; 0.8643 0.1072 0.3775; 0.8918 0.1153 0.6238; 0.8451 0.1356 0.8636; 0.7974 0.3494 0.1767; 0.9236 0.3486 0.4207; 0.8144 0.3522 0.6695; 0.9190 0.3649 0.9191; 0.8797 0.6133 0.1248; 0.8639 0.6134 0.3756; 0.8867 0.6042 0.6221; 0.8629 0.6486 0.8752; 0.8300 0.8510 0.1672; 0.9361 0.8398 0.4406; 0.8247 0.8481 0.6797"}}, "run_times": ["one phase's search with PET-MAD, and its r²SCAN+rVV10 relaxations in our DFT code, 5 runs (94 atoms): 1,026 to 2,397 s each on 4 vCPUs (AMD EPYC).", "one phase's search with PET-MAD, and its r²SCAN+rVV10 relaxations in our DFT code, 5 runs (94 atoms): 1,578 to 6,346 s each on 8 vCPUs (AMD EPYC).", "tighter r²SCAN+rVV10 relaxations of the phases in our DFT code, 5 runs (94 atoms): 45 to 99 s each on 8 vCPUs (AMD EPYC 9755, Intel Xeon).", "one phase's r²SCAN+rVV10 relaxations in our DFT code as a clamped film, with starts and steps from PET-MAD, 5 runs (94 atoms): 107 to 435 s each on 8 vCPUs (AMD EPYC, AMD EPYC 9755, Intel Xeon).", "r²SCAN+rVV10 single points in our DFT code, with a search for lower electronic states and Bader charges (94 atoms): 1,215 s on 8 vCPUs (AMD EPYC 9755).", "the phases, bands and saddle relaxed again in r²SCAN, in our DFT code, with steps from PET-MAD (94 atoms): 883 s on 8 vCPUs (AMD EPYC 9755).", "tighter r²SCAN relaxations of the phases in our DFT code (94 atoms): 243 s on 8 vCPUs (AMD EPYC 9755).", "r²SCAN single points in our DFT code, with a search for lower electronic states (94 atoms): 480 s on 8 vCPUs (AMD EPYC 9755).", "the phases, bands and saddle relaxed again in PBEsol, in our DFT code, with steps from PET-MAD (94 atoms): 795 s on 8 vCPUs (AMD EPYC 9755).", "tighter PBEsol relaxations of the phases in our DFT code (94 atoms): 184 s on 8 vCPUs (AMD EPYC 9755).", "PBEsol single points in our DFT code, with a search for lower electronic states (94 atoms): 140 s on 8 vCPUs (AMD EPYC 9755).", "the phases, bands and saddle relaxed again in LDA, in our DFT code, with steps from PET-MAD (94 atoms): 653 s on 8 vCPUs (AMD EPYC 9755).", "tighter LDA relaxations of the phases in our DFT code (94 atoms): 131 s on 8 vCPUs (AMD EPYC 9755).", "LDA single points in our DFT code, with a search for lower electronic states (94 atoms): 105 s on 8 vCPUs (AMD EPYC 9755).", "HSE06 single points in our DFT code, with a search for lower electronic states (94 atoms): 41 s on one H100."]}